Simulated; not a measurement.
{"formula": "La3CoSi3", "space_group": "P-1", "property": "Bader charges", "method": {"name": "r²SCAN, with Bader's analysis of the density", "program": "our DFT code", "known_error": "In our tests on over 100 crystals, our DFT code's and VASP's mean charges of an element differed by 0.01 e in the median, and by about 0.3 e at most, in perchlorates, where our DFT code's match a calculation with all the electrons."}, "notes": ["Sites are numbered by element in the order of the structure's list, and are given only where an element's atoms differ by 0.05 e or more.", "A Bader charge is not an oxidation state: in a salt it's usually smaller, and in an alloy it also counts how the atoms share the space.", "Our own script averages the atoms' charges, and gives any maximum of the density on a bond between two like atoms of a non-metal or metalloid to those atoms.", "Electrons between the atoms, as in an electride, count as an atom's unless the density has a maximum there.", "The remaining notes are on the crystal's structure and ground state.", "r²SCAN puts the magnetic metals Cr, Fe and Co too low in energy beside many of their compounds, so one that has been made can seem unstable, most of all where that element is among its competing phases.", "r²SCAN can give a metal moments that are too large, or that the real one lacks, and can choose the wrong order."], "caution": "The crystal's structure or ground state is in some doubt; see the notes after the results.", "structure": {"cell": {"a": 4.28, "b": 6.13, "c": 13.323, "alpha": 90.09, "beta": 98.29, "gamma": 109.51}, "sites": [["La", "2i", 0.027, 0.2666, 0.2681], ["La", "2i", 0.1839, 0.2979, 0.5807], ["La", "2i", 0.366, 0.3384, 0.8873], ["Co", "2i", 0.3886, 0.0579, 0.1016], ["Si", "2i", 0.093, 0.8309, 0.957], ["Si", "2i", 0.3246, 0.873, 0.2607], ["Si", "2i", 0.4766, 0.8855, 0.5757]], "relaxed_in": "r²SCAN", "starting_structure": "a calculated one from the Alexandria database"}, "values": {"mean_charges_e": {"La": 1.23, "Co": -0.66, "Si": -1.01}, "charges_of_unlike_sites_e": {"La1": 1.22, "La2": 1.17, "La3": 1.31, "Si1": -0.65, "Si2": -1.18, "Si3": -1.2}, "mean_basin_volumes_Å3": {"La": 24.7, "Co": 16.6, "Si": 24.0}}, "ground_state": {"method": "r²SCAN", "program": "our DFT code", "energy_above_hull_meV_per_atom": 64, "magnetic_order": "antiferromagnetic"}, "notes_on_the_results": {"notes": ["The remaining notes are on the crystal's structure and ground state.", "The crystal's relaxation began in space group C2/m with 14 atoms in the primitive cell, and didn't keep that symmetry.", "Against the structure on which the magnetic orders were first compared, the lowest one's relaxation strains the crystal by up to 1.2% and shifts atoms by up to 0.25 Å."]}, "run_times": {"this_property": ["Our DFT code, r²SCAN single point with Bader charges (28 atoms, 144 k-points, spin-polarised): 3.4 min on 16 vCPUs (AMD EPYC)."]}}